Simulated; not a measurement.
{"formula": "PmOCl", "space_group": "P4/nmm", "property": "orbital make-up of the electronic states", "method": {"name": "r²SCAN, with Löwdin's projections of the states", "program": "our DFT code", "known_error": "In our tests on 61 crystals, our DFT code and VASP agreed within 0.05 eV on a centre and 1 point on a share nine times in ten, but another choice of orbitals often changes a share by 10 to 60% of itself, and typically moves a centre by 0.1 eV, or by 0.3 for an early metal's d and 0.7 for a metal's p."}, "notes": ["Our DFT code projects the states on free atoms' orbitals, made orthogonal by Löwdin's method, and our own script averages over energy, so counts and shares are approximate.", "A shell's centre is the mean energy of the middle 80% of its filled states, over all its element's atoms, and its marks are the means around their 10% and 90% points. Its count includes its share of the bonds, so a formally empty shell has one too.", "What a shell has below the lowest energy that is counted, as in the 2s bands of N, O and F, is left out, so its count can be short.", "Energies are from the valence-band top, and states are counted down to −12 eV. A shell may have gaps between its marks, so its centre is a mean and needn't be a level. Weight in a distant band can pull a mark far out, and the centre too.", "The shares of the highest filled and the lowest empty state are means over any states that are degenerate with them. Those within 0.3 eV can differ, since a flatter band nearby can outweigh that state.", "The rest of the states lies in shells that aren't named, such as most elements' outer s, or in no orbital, as between the atoms. Most metals' empty p shells aren't projected on, so their neighbours' counts and shares take in part of that weight.", "The d shell of Pm is wide enough to take in part of the neighbours' states, so its weight in the filled states can be too high.", "The remaining notes are on the crystal's structure and ground state.", "Pm is calculated as trivalent, with its 4f electrons held in the core, so their moment and levels are left out. Its PAW file is pslibrary's, regenerated with an added f projector that was set by agreement with VASP.", "The gap in r²SCAN is usually too narrow, but the 4f levels that are left out, above all Pr's and Tb's, can really lie inside a wide gap, and make the real one narrower still."], "caution": "The crystal's structure or ground state is in some doubt; see the notes after the results.", "values": {"filled_shells": {"Pm 5d": {"electrons_per_atom": 1.2, "centre_eV": -2.03, "lower_mark_eV": -3.3, "upper_mark_eV": -0.7}, "O 2p": {"electrons_per_atom": 4.8, "centre_eV": -1.21, "lower_mark_eV": -2.6, "upper_mark_eV": -0.2}, "Cl 3p": {"electrons_per_atom": 5.5, "centre_eV": -1.98, "lower_mark_eV": -3.3, "upper_mark_eV": -0.6}}, "shares_within_0.3_eV_of_the_valence_band_top_percent": {"O 2p": 79, "Cl 3p": 15, "Pm 5d": 4, "the rest": 3}, "shares_within_0.3_eV_of_the_conduction_band_bottom_percent": {"Pm 5d": 70, "O 2p": 1, "the rest": 29}, "shares_of_the_highest_filled_state_percent": {"O 2p": 65, "Cl 3p": 29, "Pm 5d": 5, "the rest": 2}, "shares_of_the_lowest_empty_state_percent": {"Pm 5d": 70, "the rest": 30}}, "structure": {"origin_choice": 2, "cell": {"a": 4.016, "c": 6.773}, "sites": [["Pm", "2c", 0.25, 0.25, 0.1729], ["O", "2a", 0.75, 0.25, 0], ["Cl", "2c", 0.25, 0.25, 0.6284]], "relaxed_in": "r²SCAN", "starting_structure": "a calculated one from the Open Quantum Materials Database"}, "ground_state": {"method": "r²SCAN", "program": "our DFT code", "energy_above_hull_meV_per_atom": 0, "magnetic_order_without_4f_moments": "none"}, "notes_on_the_results": {"notes": ["The remaining notes are on the crystal's structure and ground state.", "Learned potentials relaxed some other structures of this formula and put them higher, and DFT didn't calculate them, so one may still be lower."]}, "run_times": {"this_property": ["Our DFT code, r²SCAN single point with density of states (6 atoms, 144 k-points, 1,568-point k-mesh for the density of states): 21 s on 4 vCPUs (Intel Xeon)."]}}